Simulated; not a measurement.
{"formula": "Ca2TaPt4Ga3", "space_group": "P-4m2", "property": "plasma frequency and Fermi velocity", "method": {"name": "r²SCAN", "program": "The DFT code and BoltzTraP2 26.3.1", "known_error": "In our tests on 28 metals, its plasma frequencies missed the measured ones by 13% in the median and were mostly too high, most of all in the magnets Fe and FeSn, at 1.7 and 2.6 times the measured."}, "notes": ["BoltzTraP2 interpolated the bands from 276 irreducible k-points. The sums over the Fermi surface are at 300 K, without spin–orbit coupling. The plasma frequency is Drude's, unscreened. All electrons are taken to have one mean free path λ, which isn't calculated. Correlations that make electrons heavier are left out."], "values": {"plasma_frequency_eV": 2.34, "rms_fermi_velocity_1e5_m_per_s": 2.85, "resistivity_times_mean_free_path_1e-16_ohm_m2": 27.6, "lowest_plasma_frequency_eV": 1.23, "highest_plasma_frequency_eV": 2.73, "resistivity_times_mean_free_path_along_best_axis_1e-16_ohm_m2": 20.1, "resistivity_times_mean_free_path_along_worst_axis_1e-16_ohm_m2": 107}, "structure": {"cell": {"a": 4.13, "c": 11.071}, "sites": [["Ca", "2g", 0, 0.5, 0.2586], ["Ta", "1a", 0, 0, 0], ["Pt", "1c", 0.5, 0.5, 0.5], ["Pt", "1d", 0, 0, 0.5], ["Pt", "2g", 0, 0.5, 0.8572], ["Ga", "1b", 0.5, 0.5, 0], ["Ga", "2g", 0, 0.5, 0.6321]], "relaxed_in": "r²SCAN", "starting_structure": "a calculated one from the Alexandria database"}, "ground_state": {"method": "r²SCAN", "program": "dft", "energy_above_hull_meV_per_atom": 57, "magnetic_order": "none"}, "notes_on_the_results": {"notes": ["The plasma frequency is 2.73 eV in the ab plane and 1.23 along c, with a root mean square of 2.34. On their own k-mesh, these sums have 0.49 states per eV and atom at the Fermi level.", "The resistivity times λ is 20.1 × 10⁻¹⁶ Ω m² in the ab plane and 107 along c, with a harmonic mean of 27.6."]}, "run_times": {"this_property": ["r²SCAN single point with band energies (10 atoms, 256 k-points, bands at 50 k-points): 43 s on 4 vCPUs (Intel Xeon).", "r²SCAN single point with band energies, 4 runs (10 atoms, 256 k-points): from 14 s (bands at 115 k-points) to 31 s (bands at 320 k-points) on 16 vCPUs (AMD EPYC), summing to 91 s.", "BoltzTraP2, band interpolation and Boltzmann transport, 3 runs (10 atoms, 8 bands): from 4 s (50 irreducible k-points) to 4 s (276 irreducible k-points) on 4 vCPUs (AMD EPYC), summing to 12 s.", "Together these used 28 vCPU-minutes."]}}